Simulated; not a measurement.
{"conductor": "W (bcc)", "boundary": "Σ7 (321)[-111] symmetric tilt boundary", "disorientation_deg": 38.2, "guest": "B", "series": ["The resistance that guests add to the Σ7 (321)[-111] symmetric tilt boundary of W (bcc)", "The resistance that B adds to conductors' grain boundaries"], "method": "Landauer transmission at zero bias between two semi-infinite perfect crystals, from plane-wave PAW DFT in our DFT code, in r²SCAN, PBEsol, LAK (the meta-GGA of Lebeda, Aschebrock and Kümmel) and PBEsol+SOC (with spin–orbit coupling), all on one structure. The junction's potential comes from a slab of 60 atoms, with about 15 Å or more of each crystal, k-points that span 38 Å or more, a Gaussian smearing of 0.1 eV and no search for lower electronic states. Each crystal's potential comes from a bulk run of its own. The plane waves fade out smoothly around 330 eV in r²SCAN, 330 eV in PBEsol, 570 eV in LAK and 330 eV in PBEsol+SOC. The conductance per area, G, is averaged over the electrons' energies at 300 K, with the atoms at rest, and is summed over 1,700 inequivalent k-points in r²SCAN, which the program refined. With G₁ and G₂ the perfect crystals' ballistic conductances, the specific resistance is 1/G − (1/G₁ + 1/G₂)/2, a formula that takes the arriving electrons' directions to be randomised. 1 fΩ m² is 10⁻¹⁵ Ω m². Those sizes and methods are of the cell with 5.32 guests per nm². The clean boundary has the same cutoffs, in its own repeat.", "structure_found_by": "The clean boundary is flat, ordered and at 0 K. 3,081 trials on interatomic potentials, ranked by the learned potential PET-MAD, proposed its forms. r²SCAN relaxed the best in a periodic bicrystal, whose boundaries are about 13 Å apart, and this is the lowest that ended soundly, or the simplest that ties with it. It was then set between two perfect crystals at r²SCAN's lattice, which were held at the offset of that bicrystal's grains, and r²SCAN relaxed the 20 Å between them again, in a slab with about 7 Å or more of each. At 1.06 guests per nm², a learned potential proposed the guest's sites, r²SCAN relaxed 5 of them, and the lowest sound one was taken. Each denser cell starts from that site in a smaller repeat, with no new search, so it needn't be the lowest form at its coverage, and whether it would form wasn't calculated. Every cell was relaxed as a bicrystal with guests at one of its two boundaries, whose grains could part and slide, and then between perfect crystals as the clean one was. The guests are an ordered array, and not a random one. The dilute guest had no moment over 0.1 μB, so no cell has spin.", "tests": "On 15 ordered grain boundaries in 11 conductors, 25 Å of each crystal in the slab changed the resistance by at most 0.5%. Relaxing a region about 10 Å thicker around each of those boundaries changed its resistance by at most 2%. As a second code, SIESTA with TBtrans repeated 200 of our smaller ordered boundaries in PBEsol, on the same structures and by the same formula. Of those, 95 had a guest, and 183 were drawn at random. It gave no result on 2 more. Our DFT code's whole resistance differed from SIESTA's by a median 1.3%, and by at most 20%. In seven null tests, in which the guest was the host's own atom in a shaken supercell, the resistance came within 1.5% of the clean boundary's, and our margin for a real change is twice that. Without the refined run, what the guests add in the main method moved by a median 0.2% of the clean boundary's resistance, and by at most 3%, in 51 cells of 19 cases. A null test at copper's coherent twin was then 3.6% off, so without that run the margin is 7% at a boundary that reflects under a tenth.", "lab_check": "We found no usable measurement of what a known amount of an impurity adds to a boundary's resistance. On elemental metals' clean boundaries this method missed its lab check, as in earlier studies, since real polycrystals resisted up to several times as much.", "the_dilute_site": {"about": "In r²SCAN, PBEsol and RPBE, on r²SCAN's structures, scaled to each method's lattice, at a fixed length and at 0 K. A negative energy favours the boundary over the guest's lowest site in the bulk. In 20 tests, twice the area moved such an energy by about 0.04 eV on average (3 to 6% of the mean size), and by 0.2 eV at most. The lab check above isn't of these energies.", "sort": "an added atom", "distance_from_the_boundary's_plane_A": 0.51, "segregation_energy_eV": {"r²SCAN": -3.54, "PBEsol": -3.49, "RPBE": -3.22}}, "by_coverage": [{"guests_per_nm2": 1.06, "guests'_spacing_along_their_rows_and_between_those_A": [9.4, 10.1], "doubts": ["Some of these results are doubtful; see the notes after them."], "results": {"r²SCAN": {"specific_resistance_fOhm_m2": 1.18, "conductance_per_fOhm_m2": 0.42, "perfect_crystal's_ballistic_conductance_per_fOhm_m2": 0.832, "percent_of_channels_reflected": 49.5, "program's_estimate_of_the_k_sum's_error_in_the_conductance_percent": 0.8}, "PBEsol": {"specific_resistance_fOhm_m2": 1.1, "conductance_per_fOhm_m2": 0.4549, "perfect_crystal's_ballistic_conductance_per_fOhm_m2": 0.914, "percent_of_channels_reflected": 50.2, "program's_estimate_of_the_k_sum's_error_in_the_conductance_percent": 0.7}, "LAK": {"specific_resistance_fOhm_m2": 1.36, "conductance_per_fOhm_m2": 0.3646, "perfect_crystal's_ballistic_conductance_per_fOhm_m2": 0.726, "percent_of_channels_reflected": 49.8, "program's_estimate_of_the_k_sum's_error_in_the_conductance_percent": 0.6}, "PBEsol+SOC": {"specific_resistance_fOhm_m2": 1.3, "conductance_per_fOhm_m2": 0.3869, "perfect_crystal's_ballistic_conductance_per_fOhm_m2": 0.777, "percent_of_channels_reflected": 50.2, "program's_estimate_of_the_k_sum's_error_in_the_conductance_percent": 0.8}}, "clean_boundary's_specific_resistance_fOhm_m2": {"r²SCAN": 1.17, "PBEsol": 1.1, "LAK": 1.37, "PBEsol+SOC": 1.28}, "added_resistance_fOhm_m2": {"r²SCAN": 0.0, "PBEsol": 0.0, "LAK": -0.01, "PBEsol+SOC": 0.02}, "added_as_percent_of_the_clean": {"r²SCAN": 0, "PBEsol": 0, "LAK": -1, "PBEsol+SOC": 1}, "agreement": "The change is within our margin of 3% in every method.", "in_r²SCAN": {"guest's_neighbours_within_1.25_times_its_shortest_bonds_A": {"W": [2.17, 2.26, 2.34, 2.36, 2.47, 2.47, 2.62, 2.68]}, "widening_over_the_clean_boundary_A": 0.05, "grains'_slide_from_the_start_A": 0.15, "largest_change_in_a_distance_under_3.5_A_from_the_start_A": 0.06, "guest's_Bader_charge_e": -1.08}, "notes_on_the_results": {"doubts": ["In r²SCAN and PBEsol and LAK and PBEsol+SOC this cell or the clean one lacks the second, refined self-consistent run, so their difference is less sure.", "In the transmission's longer slab r²SCAN leaves a force of 0.11 eV/Å on a relaxed atom."]}}, {"guests_per_nm2": 2.66, "guests'_spacing_along_their_rows_and_between_those_A": [5.5, 6.8], "doubts": ["Some of these results are doubtful; see the notes after them."], "results": {"r²SCAN": {"specific_resistance_fOhm_m2": 1.34, "conductance_per_fOhm_m2": 0.392, "perfect_crystal's_ballistic_conductance_per_fOhm_m2": 0.829, "percent_of_channels_reflected": 52.7, "program's_estimate_of_the_k_sum's_error_in_the_conductance_percent": 0.7}, "PBEsol": {"specific_resistance_fOhm_m2": 1.24, "conductance_per_fOhm_m2": 0.4285, "perfect_crystal's_ballistic_conductance_per_fOhm_m2": 0.913, "percent_of_channels_reflected": 53.0, "program's_estimate_of_the_k_sum's_error_in_the_conductance_percent": 0.8}, "LAK": {"specific_resistance_fOhm_m2": 1.6, "conductance_per_fOhm_m2": 0.3354, "perfect_crystal's_ballistic_conductance_per_fOhm_m2": 0.724, "percent_of_channels_reflected": 53.7, "program's_estimate_of_the_k_sum's_error_in_the_conductance_percent": 0.7}, "PBEsol+SOC": {"specific_resistance_fOhm_m2": 1.47, "conductance_per_fOhm_m2": 0.3626, "perfect_crystal's_ballistic_conductance_per_fOhm_m2": 0.776, "percent_of_channels_reflected": 53.3, "program's_estimate_of_the_k_sum's_error_in_the_conductance_percent": 0.8}}, "clean_boundary's_specific_resistance_fOhm_m2": {"r²SCAN": 1.17, "PBEsol": 1.1, "LAK": 1.37, "PBEsol+SOC": 1.28}, "added_resistance_fOhm_m2": {"r²SCAN": 0.17, "PBEsol": 0.13, "LAK": 0.23, "PBEsol+SOC": 0.19}, "added_as_percent_of_the_clean": {"r²SCAN": 15, "PBEsol": 12, "LAK": 17, "PBEsol+SOC": 15}, "agreement": "All 4 methods with a value have it raise the resistance, by 12% to 17%.", "in_r²SCAN": {"guest's_neighbours_within_1.25_times_its_shortest_bonds_A": {"W": [2.2, 2.27, 2.33, 2.38, 2.44, 2.48, 2.6, 2.7]}, "widening_over_the_clean_boundary_A": 0.11, "grains'_slide_from_the_start_A": 0.39, "largest_change_in_a_distance_under_3.5_A_from_the_start_A": 0.2, "guest's_Bader_charge_e": -1.09}, "notes_on_the_results": {"doubts": ["From its start at the searched site the grains slid by 0.4 Å, and neighbours' distances changed by up to 0.2 Å. So the boundary has changed its form, and the added resistance includes that.", "In r²SCAN and PBEsol and LAK and PBEsol+SOC this cell or the clean one lacks the second, refined self-consistent run, so their difference is less sure.", "In the transmission's longer slab r²SCAN leaves a force of 0.10 eV/Å on a relaxed atom."]}}, {"guests_per_nm2": 5.32, "guests'_spacing_along_their_rows_and_between_those_A": [2.7, 6.8], "doubts": ["Some of these results are doubtful; see the notes after them."], "results": {"r²SCAN": {"specific_resistance_fOhm_m2": 1.56, "conductance_per_fOhm_m2": 0.3614, "perfect_crystal's_ballistic_conductance_per_fOhm_m2": 0.831, "percent_of_channels_reflected": 56.5, "program's_estimate_of_the_k_sum's_error_in_the_conductance_percent": 0.7}, "PBEsol": {"specific_resistance_fOhm_m2": 1.4, "conductance_per_fOhm_m2": 0.4009, "perfect_crystal's_ballistic_conductance_per_fOhm_m2": 0.914, "percent_of_channels_reflected": 56.2, "program's_estimate_of_the_k_sum's_error_in_the_conductance_percent": 0.7}, "LAK": {"specific_resistance_fOhm_m2": 1.85, "conductance_per_fOhm_m2": 0.3093, "perfect_crystal's_ballistic_conductance_per_fOhm_m2": 0.725, "percent_of_channels_reflected": 57.3, "program's_estimate_of_the_k_sum's_error_in_the_conductance_percent": 0.7}, "PBEsol+SOC": {"specific_resistance_fOhm_m2": 1.71, "conductance_per_fOhm_m2": 0.3332, "perfect_crystal's_ballistic_conductance_per_fOhm_m2": 0.776, "percent_of_channels_reflected": 57.1, "program's_estimate_of_the_k_sum's_error_in_the_conductance_percent": 0.8}}, "clean_boundary's_specific_resistance_fOhm_m2": {"r²SCAN": 1.17, "PBEsol": 1.1, "LAK": 1.37, "PBEsol+SOC": 1.28}, "added_resistance_fOhm_m2": {"r²SCAN": 0.39, "PBEsol": 0.3, "LAK": 0.48, "PBEsol+SOC": 0.43}, "added_as_percent_of_the_clean": {"r²SCAN": 33, "PBEsol": 27, "LAK": 35, "PBEsol+SOC": 34}, "agreement": "All 4 methods with a value have it raise the resistance, by 27% to 35%.", "in_r²SCAN": {"guest's_neighbours_within_1.25_times_its_shortest_bonds_A": {"W": [2.24, 2.29, 2.35, 2.4, 2.42, 2.62, 2.63], "B": [2.74, 2.74]}, "widening_over_the_clean_boundary_A": 0.23, "grains'_slide_from_the_start_A": 0.37, "largest_change_in_a_distance_under_3.5_A_from_the_start_A": 0.2, "guest's_Bader_charge_e": -0.91}, "notes_on_the_results": {"doubts": ["From its start at the searched site the grains slid by 0.4 Å, and neighbours' distances changed by up to 0.2 Å. So the boundary has changed its form, and the added resistance includes that.", "In r²SCAN and PBEsol and LAK and PBEsol+SOC this cell or the clean one lacks the second, refined self-consistent run, so their difference is less sure.", "In the transmission's longer slab r²SCAN leaves a force of 0.10 eV/Å on a relaxed atom."]}}], "the_boundary": {"about": "In r²SCAN, for the clean boundary in the periodic bicrystal. A bond joins atoms within 3.83 Å. An atom is disturbed if its neighbours lie, as a root mean square, over a tenth of the shortest bond from their places in either grain.", "lattice_constants_A": [3.169, 3.169, 3.169], "energy_J_m2": 2.531, "excess_volume_A3_per_A2": 0.29, "repeat's_area_A2": 18.8, "the_boundary's_plane_is": "no mirror or glide plane", "disturbed_atoms_per_nm2": 31.9, "net_bonds_missing_per_nm2": 5.3, "shortest_distances_A": {"bicrystal": {"W–W": 2.55}, "bulk": {"W–W": 2.74}}}, "structure_at_5.32_guests_per_nm2": {"guest's_place_among_the_atoms_between_counted_from_0": 11, "repeat_in_the_plane_A": [[2.7444, 0.0, 0.0], [-0.9148, 6.8458, 0.0]], "lower_crystal": {"fills_the_heights_below_A": 3.391, "vectors_A": [[2.7444, 0.0, 0.0], [-0.9148, 6.8458, 0.0], [-0.9148, 2.4449, 0.8469]], "atoms_A": [["W", 1.332, 4.643, 6.355]]}, "atoms_between_A": [["W", 0.418, 4.152, 3.816], ["W", -0.503, 6.597, 4.659], ["W", 2.243, 2.193, 5.504], ["W", 1.326, 4.636, 6.345], ["W", 1.325, 0.248, 7.205], ["W", 0.426, 2.678, 8.064], ["W", -0.51, 5.128, 8.852], ["W", 2.248, 0.743, 9.767], ["W", 1.354, 3.146, 10.618], ["W", 0.346, 5.589, 11.302], ["W", 0.413, 1.159, 12.439], ["B", 0.284, 3.575, 12.598], ["W", 1.198, 5.424, 13.724], ["W", 2.0, 2.936, 14.478], ["W", 0.212, 0.539, 15.319], ["W", 0.202, 4.928, 16.215], ["W", 1.097, 2.48, 17.03], ["W", 2.026, 0.044, 17.872], ["W", 2.025, 4.439, 18.726], ["W", 0.192, 1.998, 19.569], ["W", 0.189, 6.398, 20.416], ["W", 1.102, 3.95, 21.269], ["W", 2.016, 1.507, 22.116], ["W", -0.723, 5.909, 22.957]], "upper_crystal": {"fills_the_heights_above_A": 23.381, "vectors_A": [[-2.7444, 0.0, 0.0], [0.9148, -6.8458, 0.0], [0.9148, -2.4449, 0.8469]], "atoms_A": [["W", 0.189, 1.999, 19.57]]}}, "run_times": ["r²SCAN relaxation between two leads, in our DFT code, 2 runs (39 to 40 atoms): 52 to 219 s each on 16 vCPUs (AMD EPYC, Intel Xeon Platinum 8488C).", "r²SCAN relaxation of a bicrystal and its third vector, in our DFT code, 2 runs (150 to 151 atoms): 165 to 186 s each on 32 vCPUs (AMD EPYC, Intel Xeon).", "r²SCAN relaxation between two leads, in our DFT code, 2 runs (79 to 196 atoms): 142 to 435 s each on 32 vCPUs (AMD EPYC, Intel Xeon).", "r²SCAN transmission in our DFT code (296 atoms): 621 s on one H100.", "PBEsol transmission in our DFT code (296 atoms): 654 s on one H100.", "LAK transmission in our DFT code (296 atoms): 1,065 s on one H100.", "PBEsol+SOC transmission in our DFT code, 2 runs (119 to 296 atoms): 828 to 4,780 s each on one H100.", "r²SCAN transmission in our DFT code, 2 runs (59 to 60 atoms): 2,335 to 2,374 s each on 16 vCPUs (Intel Xeon Platinum 8488C).", "PBEsol transmission in our DFT code, 2 runs (59 to 60 atoms): 1,714 to 2,314 s each on 16 vCPUs (AMD EPYC 9755, Intel Xeon 6975P-C).", "LAK transmission in our DFT code, 2 runs (59 to 60 atoms): 3,461 to 3,850 s each on 16 vCPUs (Intel Xeon, Intel Xeon 6975P-C).", "PBEsol+SOC transmission in our DFT code, 2 runs (59 to 60 atoms): 5,730 to 7,628 s each on 32 vCPUs (AMD EPYC 9755, Intel Xeon).", "r²SCAN relaxation of a bicrystal and its third vector, in our DFT code, 4 runs (30 to 61 atoms): 43 to 179 s each on 16 vCPUs (AMD EPYC, Intel Xeon, Intel Xeon 6975P-C).", "r²SCAN transmission in our DFT code (119 atoms): 1,621 s on 32 vCPUs (AMD EPYC).", "PBEsol transmission in our DFT code (119 atoms): 1,752 s on 32 vCPUs (AMD EPYC).", "LAK transmission in our DFT code (119 atoms): 2,335 s on 32 vCPUs (AMD EPYC)."]}